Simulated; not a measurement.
{"formula": "YCuS2", "space_group": "P2_1/c", "property": "electric field gradients and quadrupole couplings", "method": {"name": "r²SCAN", "program": "dft", "known_error": "In our tests on 74 crystals, 83 quadrupole couplings of various elements lay typically 10% from the measured ones, and within 25% four times in five, though small ones can be far off."}, "notes": ["The gradients are for atoms at rest. Vzz is the tensor's principal value of largest size. A coupling is the size of eQVzz/h, for the isotope's tabulated quadrupole moment Q (Stone, IAEA, INDC(NDS)-0833, 2021). A site's number counts its element's sites in the structure's order.", "The remaining notes are on the crystal's structure and ground state.", "r²SCAN puts Cu's and Ag's filled d levels too high, so such a compound's gap is typically 0.6 to 1.1 eV too narrow, and can close."], "values": {"sites": {"Y": {"Vzz_1e21_V_per_m2": -4.96, "asymmetry": 0.46}, "Cu": {"Vzz_1e21_V_per_m2": 1.22, "asymmetry": 0.75, "Vzz_axis": "at 88° to its shortest bond (to S)", "isotope": "63Cu", "quadrupole_coupling_size_MHz": 6.48, "highest_NQR_line_MHz": 3.53}, "S1": {"Vzz_1e21_V_per_m2": 4.53, "asymmetry": 0.78, "isotope": "33S", "quadrupole_coupling_size_MHz": 7.6, "highest_NQR_line_MHz": 4.16}, "S2": {"Vzz_1e21_V_per_m2": 7.6, "asymmetry": 0.2, "isotope": "33S", "quadrupole_coupling_size_MHz": 12.7, "highest_NQR_line_MHz": 6.42}}}, "structure": {"cell": {"a": 6.38, "b": 6.99, "c": 6.725, "beta": 97.47}, "sites": [["Y", "4e", 0.1936, 0.0494, 0.3027], ["Cu", "4e", 0.4154, 0.6563, 0.4451], ["S", "4e", 0.0748, 0.7268, 0.4965], ["S", "4e", 0.4117, 0.1155, 0.7198]], "relaxed_in": "r²SCAN", "starting_structure": "a calculated one from the Alexandria database"}, "ground_state": {"method": "r²SCAN", "program": "dft", "energy_above_hull_meV_per_atom": 0, "magnetic_order": "none"}, "notes_on_the_results": {"notes": ["By Löwdin's projections, Cu's d orbitals hold 9.78 electrons, and dxy + dx²−y² − (dxz + dyz)/2 − dz² is −0.01, with z along the axis of Vzz. These counts move charge from anions to cations, so they compare only between sites with like neighbours, and to about 0.03 electron. A positive imbalance makes Vzz more positive, but uneven p orbitals, which aren't counted, often outweigh it."]}, "run_times": {"this_property": ["r²SCAN single point with electric field gradients (16 atoms, 126 k-points): 9 s on 16 vCPUs (AMD EPYC).", "r²SCAN single point (16 atoms, 126 k-points): 13 s on 16 vCPUs (AMD EPYC).", "Together these used 5.9 vCPU-minutes."]}}